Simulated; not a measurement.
{"formula": "Ga3Am(BO3)4", "space_group": "C2", "property": "relaxed structure and formation energy", "method": {"name": "r²SCAN", "program": "dft", "known_error": "On compounds of Pa to Cm in our tests, with or without rVV10, it missed over 50 measured formation enthalpies by 0.07 to 0.08 eV per atom and 147 volumes by 2.2% on average."}, "notes": ["DFT took every step of the relaxation. No distortion of lower symmetry was looked for, except any that an order of spins or orbitals brings, so the crystal may be unstable against one.", "The values with spin–orbit coupling rest on a further run, with no atom moved and the spins started along c. All the others leave it out. With Pa to Cm we haven't tested the coupling's effect on the formation energy against measurement, and it can differ much between functionals and between programs.", "The hull is built from a list of measured and predicted phases of these elements, in the same method. Most of those were relaxed by a learned potential and then loosely by DFT, which in a few left the potential's cell as it was.", "In our tests the cohesive energies of Th to Cm missed by up to 1 eV per atom.", "The density takes Am's mass number as 243.", "A label such as Ga1 counts that element's sites, in the structure's order.", "Nearly all the compounds of Am from which the hull is built are copies of like elements' compounds, so a missing competing phase is likelier than usual.", "A partly filled 5f shell has several states in r²SCAN, and a calculation can end in one that is up to 0.1 eV per atom above the lowest, with another gap and another ranking of the magnetic orders. An order of the 5f electrons can distort a crystal far more here than it really does: in our tests it strained a cubic one by 3.5%. In our tests against measurement, r²SCAN bound trivalent americium too weakly, by about 0.8 eV for each Am atom, and tetravalent by 0.4. So it can make americium divalent where it really isn't.", "The moments on americium are the spins alone, without the orbital moment. In trivalent americium, the usual kind, the orbital moment cancels the spin, so americium may really have no moment.", "Americium has no stable isotope, so this crystal is radioactive.", "With spin–orbit coupling a gap in r²SCAN is usually too narrow, so it needn't be nearer the real one than the gap without.", "r²SCAN can choose the wrong magnetic order, or give one to a crystal that really has none."], "caution": "Some of these results are doubtful; see the notes after them.", "values": {"formation_energy_eV_per_atom": -2.51, "energy_above_hull_meV_per_atom": 10, "cohesive_energy_eV_per_atom": 5.99, "band_gap_eV": 0.78, "gap_is_direct": false, "least_direct_gap_eV": 0.83, "density_g_per_cm3": 5.84, "volume_Å3_per_atom": 9.77, "magnetic_order": "ferromagnetic", "kind_of_order_is_decided_in_this_method": false, "net_moment_μB_per_formula_unit": 6.0, "formation_energy_with_spin_orbit_eV_per_atom": -2.517, "band_gap_with_spin_orbit_eV": 0.6, "dimensions_of_bonding": 3, "is_polar": true, "nearest_neighbours_Å": {"B–O": 1.36, "Ga–O": 1.91, "Am–O": 2.36}, "neighbours": {"Ga1 and Ga2": "6 O at 1.91 to 2.09 Å [GaO₆ octahedron, angles 76 to 100°]", "Am": "8 O (6 at 2.36 to 2.45 and 2 at 2.78 Å) [2 more O at 3.23 Å]", "B1, B2 and B3": "3 O at 1.36 to 1.39 Å", "O1, O2 and O3": "1 B at 1.38 Å and 2 Ga at 1.98 to 2.01 Å", "O4, O5 and O7": "1 B at 1.36 to 1.37 Å, 1 Ga at 1.91 to 1.93 Å (B–O–Ga 129 to 137°) and 1 Am at 2.36 to 2.45 Å", "O6": "1 B at 1.39 Å, 2 Ga at 2.01 and 2.09 Å and 1 Am at 2.78 Å"}, "shortest_distances_of_other_pairs_Å": {"Am–B": 2.94, "Ga–Ga": 3.13, "Ga–Am": 3.62}, "lowest_mixture_of_other_formulas": [{"formula": "AmB3O6", "space_group": "Pnma", "share_of_atoms": 0.5, "formation_energy_eV_per_atom": -2.826, "structure_is_by_analogy": true}, {"formula": "Ga2O3", "space_group": "C2/m", "share_of_atoms": 0.25, "formation_energy_eV_per_atom": -2.087, "structure_is_from": "the Materials Project"}, {"formula": "GaBO3", "space_group": "R-3c", "share_of_atoms": 0.25, "formation_energy_eV_per_atom": -2.343, "structure_is_from": "the Materials Project"}], "energy_above_that_mixture_meV_per_atom": 10}, "structure": {"cell": {"a": 7.517, "b": 9.355, "c": 6.083, "beta": 113.99}, "sites": [["Ga", "2a", 0, 0, 0], ["Ga", "4c", 0.219, 0.6647, 0.5391], ["Am", "2a", 0, 0.418, 0], ["B", "2b", 0, 0.3872, 0.5], ["B", "2b", 0, 0.9459, 0.5], ["B", "4c", 0.2188, 0.7188, 0.0546], ["O", "2b", 0, 0.5348, 0.5], ["O", "2b", 0, 0.7981, 0.5], ["O", "4c", 0.0724, 0.0186, 0.3557], ["O", "4c", 0.1013, 0.32, 0.3893], ["O", "4c", 0.1699, 0.6351, 0.2049], ["O", "4c", 0.1967, 0.1585, 0.0885], ["O", "4c", 0.2038, 0.8652, 0.0419]], "relaxed_in": "r²SCAN", "before_relaxation": {"source": "a guess, made by putting other elements into another crystal's structure, with its cell estimated from like compounds, by learned potentials and a fit to DFT's volumes", "space_group": "R32", "cell": {"a": 9.473, "c": 7.545}, "sites": [["Ga", "9d", 0.4485, 0, 0], ["Am", "3a", 0, 0, 0], ["B", "3b", 0, 0, 0.5], ["B", "9e", 0.5553, 0, 0.5], ["O", "9e", 0.1452, 0, 0.5], ["O", "9e", 0.4099, 0, 0.5], ["O", "18f", 0.0275, 0.8125, 0.1866]]}}, "notes_on_the_results": {"notes": ["The crystal's relaxation began in space group R32 with 20 atoms in the primitive cell, and didn't keep that symmetry.", "Through its 6 O, Ga1 shares edges with 2 Ga and 1 Am, and corners with 2 Am and 6 B. Through its 6 O, Ga2 shares edges with 2 Ga and 1 Am, and corners with 1 Am and 6 B. Through its 8 O, Am shares edges with 3 Ga and 2 B, and corners with 4 Ga and 4 B. Through its 3 O, B1 shares corners with 4 Ga and 2 Am. Through its 3 O, B2 shares corners with 6 Ga. Through its 3 O, B3 shares an edge with 1 Am, and corners with 4 Ga and 1 Am.", "The formation energy is relative to α-Ga, distorted double hcp Am (antiferromagnetic in r²SCAN, unlike the real metal), α-rhombohedral B and O₂ molecules.", "No other structure of this formula was found to lie lower.", "The magnetic order is undecided, since the lowest states are too close to rank with confidence.", "The starting structure's symmetry leaves electrons in a partly filled degenerate level, so strains that split it were tried too, and led to this state.", "Spin–orbit coupling, which the search of orders leaves out, splits an f shell's levels by itself, so the real crystal may gain nothing by distorting.", "The band gap is indirect, from the zone-boundary point k = (0, 1, 0) to a point near k = (0.47, 0, −0.28). Both edges of the gap belong to the majority spin. The least direct gap within one spin lies at a point near k = (0.64, 0, −0.35). r²SCAN puts the filled 5f levels of americium too high and the empty ones too low, so the real gap may be much wider than r²SCAN's, as it was by 1.5 to 2 eV in our tests of three dioxides. Here k is in the reciprocal axes of the conventional cell."]}, "run_times": {"relaxation_and_ground_state": ["r²SCAN single point, 3 runs (20 atoms, spin-polarised): from 30 s (54 k-points) to 63 s (160 k-points, light settings) on 4 vCPUs, summing to 2.2 min.", "r²SCAN single point, 20 runs (spin-polarised): from 13 s (20 atoms, 100 k-points, light settings) to 2.0 min (40 atoms, 80 k-points, light settings) on 16 vCPUs, summing to 15 min.", "r²SCAN relaxation, 3 runs (spin-polarised): from 62 s (20 atoms, 6×6×6 k-mesh, 6 steps) to 18 min (40 atoms, 48 k-points, 11 steps) on 16 vCPUs, summing to 22 min.", "r²SCAN single point with band energies, 3 runs (20 atoms, spin-polarised): from 30 s (60 k-points, bands at 18 k-points) to 78 s (192 k-points, bands at 32 k-points) on 16 vCPUs, summing to 2.8 min.", "r²SCAN+SOC single point with band energies, 2 runs (20 atoms, 60 k-points): 5.5 min (bands at 18 k-points) and 25 min (with a search for the band edges over many further k-points) on 16 vCPUs (Intel Xeon).", "Together these used 19 vCPU-hours."]}}